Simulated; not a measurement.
{"fragment": "H", "formula": "H", "covered_by": "I*, 4 in the cell, or 4.0 a nm²", "face": "Rh(111)", "about": "Part of a network of reactions for the thermal atomic layer deposition of Rh on itself. The slab was cut from the crystal at rev-vdW-DF2's lattice (a = 3.811 Å), and is 6.6 Å thick, with its lowest 50% of atoms held. In rev-vdW-DF2's tests of this slab with Cl, CO and an adatom, a finer k-mesh than the energies' moved an energy of adsorption by up to 0.01 eV (0.6%), a wider cell (where the site was the same) by 0.04 eV (2.1%), and more held layers by 0.06 eV (3.0%), where the percentages are of those energies' mean size. The clean slab has no moment in rev-vdW-DF2, but r²SCAN+rVV10 has a magnetic state that is 3 meV an atom lower, which isn't used.", "method": "Plane-wave PAW DFT in our DFT code. rev-vdW-DF2 made the structures and vibrations, from starts that learned potentials proposed, and r²SCAN+rVV10, optB88-vdW and RPBE are single points on those structures. optB88-vdW is close kin to rev-vdW-DF2, so their agreement shows little. RPBE has no dispersion, so it binds large fragments too weakly, to the slab and to each other. A star marks what is adsorbed. Energies are electronic, with no zero-point energy unless they say so. PET-MAD ran with D3 dispersion. The slab is Rh64, with its lowest 32 atoms held, in a cell of 1.01 nm² by 22.5 Å, with a dipole correction. Its k-mesh is 2×2 shifted for structures and 3×3 shifted for energies, which are extrapolated from a Gaussian smearing of 0.2 eV. Each energy had a search for lower electronic states. rev-vdW-DF2's also tested for a magnet, and the other methods have spin only where it found one. In a bond or a structure the slab's atoms are marked (s) and the layer's (l), and z is from the slab's highest atom under the layer alone. Atoms count as bonded within 1.22 times the sum of their covalent radii plus 0.1 Å, and hollows of different stacking aren't told apart. Wavenumbers are with the slab held still, so by the reduced mass the stretch of a bond to one of its atoms is too low, by up to about half where that atom is much the lighter. The layer is held still too, so the stretch of a heavy atom's bond to one of its light atoms can be several times too low. The layer's copies are spectators, and whatever the equation names is added to them. Every structure has that same count, which stay whole on the slab but are arranged anew, and its energy is taken against the layer alone, as its own search arranged it, which needn't be the lowest way. What is added can squeeze the spectators into the rest of a small cell, which can cost more than on a wide face at this coverage. Only a metal atom that is added, bare or in a complex, may bond to spectators, and not if one of its ligands is their like. Any other bond to one counts as another species, and so as another step. Whether such a layer would form, or last at a process's temperature, isn't tested here.", "the_layer_alone_in_rev-vdW-DF2": {"copies_by_their_bonds": {"I to 3 Rh": 4}}, "known_errors": ["Against 9 binding energies of H, O and small molecules on Ru, Rh and Ir, derived from measurements, the mean absolute error was 0.33 eV (29% of the mean size) in rev-vdW-DF2, 0.49 (43%) in r²SCAN+rVV10, 0.33 (29%) in optB88-vdW and 0.29 (25%) in RPBE. In rev-vdW-DF2, all of them were too strong. RPBE's error is mostly that of NH₃ and two alkanes, which it binds too weakly or not at all. In rev-vdW-DF2, 7 differences between them of over 0.2 eV (0.61 on average) were 25% off, and 100% had the right sign. So rev-vdW-DF2 missed our pass mark (0.2 eV and 25%, with differences under 50% off and 85% right in sign). Trends between faces are barely tested. No measured case had a halogen, a precursor or a large ligand, or was on Mo or a compound.", "That check is of clean faces. Among spectators only two values were checked, water's binding among O on Ru and CO's barrier to burning among O on Rh (with 0.44 of a layer, against the measured 0.5), and the mean absolute error was 0.18 eV (20% of the mean size) in rev-vdW-DF2, 0.33 (37%) in r²SCAN+rVV10, 0.18 (21%) in optB88-vdW and 0.27 (30%) in RPBE. These are too few for a pass.", "A lower arrangement may exist. A fragment that is no step's reactant has seldom had such a start.", "Of 161 random states and tops on covered faces, a search twice as long from another seed found one lower by over 0.1 eV for 29 (18%), by 1.12 eV at most, and only a higher one for 25. It found one for 1 of the 2 that had none.", "In 14 random cases with no spin in the narrower cells, VASP's r²SCAN+rVV10 gave the saddles' heights over their two ends within 0.008 eV of this program's on average (1.0% of their mean size), and 0.04 eV at worst."], "search": "The learned potential PET-MAD relaxed 56 starts, and then 32 changes to the lowest. Another learned potential relaxed the lowest again. DFT relaxed 4 of the proposed structures.", "reaction": "0.5 H2(g) → H*", "its_energy_eV": {"covered": {"rev-vdW-DF2": -0.37, "r²SCAN+rVV10": -0.47, "optB88-vdW": -0.32, "RPBE": -0.22, "range": "0.25 eV, 72% of their mean size (0.15 eV without RPBE)", "signs": "agree"}, "clean": {"rev-vdW-DF2": -0.52, "r²SCAN+rVV10": -0.64, "optB88-vdW": -0.46, "RPBE": -0.37}}, "rise_from_the_clean_face_eV": {"rev-vdW-DF2": 0.15, "r²SCAN+rVV10": 0.16, "optB88-vdW": 0.14, "RPBE": 0.15, "range": "0.02 eV, 13% of their mean size (0.02 eV without RPBE)", "signs": "agree"}, "in_rev-vdW-DF2": {"bonded": "H to 3 Rh", "bonded_on_the_clean_face": "H to 3 Rh", "bonds_to_the_slab_Å": {"H1–Rh(s)": [1.81, 1.84, 1.85]}, "bader_charge_e": -0.13, "work_function_eV": {"the_layer_alone": 4.45, "with_it": 4.46}, "wavenumbers_cm-1": "685 761 1157", "to_the_nearest_spectators_Å": ["H1–I(l) 3.46", "H1–I(l) 3.48", "H1–I(l) 4.21"], "structure_Å": "H1 0.00 0.00 0.99; Rh(s) -1.35 -0.85 0.04; Rh(s) 1.33 -0.84 0.05; Rh(s) -0.01 1.51 -0.01; I(l) 2.78 -1.68 2.18; I(l) -2.81 -1.68 2.18; I(l) 2.68 3.03 2.16"}, "run_times": ["a search for a fragment's layers with the learned potential PET-MAD (74 atoms): 710 s on 16 vCPUs (AMD EPYC).", "anneals by molecular dynamics, and relaxations with a learned potential, and not DFT (68 atoms): 116 s on one shared H100.", "relaxations with a learned potential, and not DFT, 2 runs (68 to 69 atoms): 1 s each on one shared H100.", "rev-vdW-DF2 relaxation of a slab in our DFT code, 8 runs (68 to 69 atoms): 39 to 175 s each on 16 vCPUs (AMD EPYC, Intel Xeon).", "rev-vdW-DF2 single point on a slab in our DFT code, with a search for lower electronic states, 3 runs (68 to 69 atoms): 21 to 313 s each on 16 vCPUs (AMD EPYC).", "a search for a fragment's poses with the learned potential PET-MAD (65 atoms): 43 s on 16 vCPUs (AMD EPYC).", "a search for a fragment's poses among spectators with the learned potential PET-MAD (69 atoms): 94 s on 16 vCPUs (AMD EPYC).", "r²SCAN+rVV10 single point on a slab in our DFT code, with a search for lower electronic states, 2 runs (68 to 69 atoms): 128 to 139 s each on 16 vCPUs (AMD EPYC).", "optB88-vdW single point on a slab in our DFT code, with a search for lower electronic states, 2 runs (68 to 69 atoms): 70 to 78 s each on 16 vCPUs (AMD EPYC, Intel Xeon).", "RPBE single point on a slab in our DFT code, with a search for lower electronic states, 2 runs (68 to 69 atoms): 33 to 57 s each on 16 vCPUs (AMD EPYC, Intel Xeon).", "rev-vdW-DF2 force constants of an adsorbate by finite differences in our DFT code (69 atoms): 80 s on 16 vCPUs (AMD EPYC)."]}